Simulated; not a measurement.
{"formula": "La2Ti2O5Se2", "space_group": "C2/m", "property": "Bader charges", "method": {"name": "r²SCAN, with Bader's analysis of the density", "program": "our DFT code", "known_error": "In our tests on over 100 crystals, our DFT code's and VASP's mean charges of an element differed by 0.01 e in the median, and by about 0.3 e at most, in perchlorates, where our DFT code's match a calculation with all the electrons."}, "notes": ["Sites are numbered by element in the order of the structure's list, and are given only where an element's atoms differ by 0.05 e or more.", "A Bader charge is not an oxidation state: in a salt it's usually smaller, and in an alloy it also counts how the atoms share the space.", "Our own script averages the atoms' charges, and gives any maximum of the density on a bond between two like atoms of a non-metal or metalloid to those atoms."], "values": {"mean_charges_e": {"La": 1.96, "Ti": 2.29, "O": -1.22, "Se": -1.18}, "charges_of_unlike_sites_e": {"O1": -1.07, "O2": -1.26}, "mean_basin_volumes_Å3": {"La": 18.3, "Ti": 7.8, "O": 15.3, "Se": 28.5}}, "structure": {"cell": {"a": 5.594, "b": 5.588, "c": 12.422, "beta": 102.67}, "sites": [["La", "4i", 0.3429, 0, 0.6853], ["Ti", "4i", 0.0549, 0, 0.1478], ["O", "2a", 0, 0, 0], ["O", "8j", 0.1499, 0.246, 0.8184], ["Se", "4i", 0.2013, 0, 0.4019]], "relaxed_in": "r²SCAN", "starting_structure": "a calculated one from the Alexandria database"}, "ground_state": {"method": "r²SCAN", "program": "our DFT code", "energy_above_hull_meV_per_atom": 42, "magnetic_order": "none"}, "notes_on_the_results": {"notes": ["The basins leave out 2% of the cell, where the density is under 0.001 electrons per bohr³.", "The remaining notes are on the crystal's structure and ground state.", "At its size, the gap in r²SCAN is typically 20 to 40% too narrow, by our tests, and can be under half the real one."]}, "run_times": {"this_property": ["Our DFT code, r²SCAN single point with Bader charges (11 atoms, 256 k-points): 28 s on 4 vCPUs (AMD EPYC)."]}}